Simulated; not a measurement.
{"formula": "Ba2CaCu2ZnO6", "space_group": "P4/mmm", "property": "magnetic ordering temperature, exchange couplings and magnons", "method": {"name": "r²SCAN linear response, with a classical Monte Carlo", "program": "The DFT code and UppASD 6.0.2"}, "notes": ["The spins are turned slightly, with all the electrons free to relax, and the energy is mapped on E = −Σ J e·e over pairs of unit vectors, so a positive J favours parallel spins.", "The response leaves out the U with which the crystal was relaxed.", "The Curie–Weiss temperature is much rougher than an ordering temperature, and can have the wrong sign where couplings compete.", "A coupling's neighbours are the number of such pairs that an atom of its first site has, on average.", "With the same couplings, quantum spins S would have mean-field and Curie–Weiss temperatures (S + 1)/S times as large as these classical ones.", "The remaining notes are on the crystal's structure and ground state.", "In our tests on ten oxides and oxychlorides of divalent Cu, the gap in r²SCAN with a U missed measured ones by 0.4 eV on average, and was from 1.0 too narrow to 0.4 too wide.", "r²SCAN+U can choose the wrong magnetic order, or give one to a crystal that really has none."], "caution": "Some of these results are doubtful; see the notes after them.", "structure": {"cell": {"a": 3.872, "c": 12.418}, "sites": [["Ba", "2g", 0, 0, 0.2784], ["Ca", "1a", 0, 0, 0], ["Cu", "2h", 0.5, 0.5, 0.1212], ["Zn", "1d", 0.5, 0.5, 0.5], ["O", "2h", 0.5, 0.5, 0.3595], ["O", "4i", 0, 0.5, 0.1252]], "relaxed_in": "r²SCAN+U (U = 3 eV on Cu)", "starting_structure": "a calculated one from the Alexandria database"}, "values": {"neel_temperature_K": 227, "mean_field_temperature_K": 405, "curie_weiss_temperature_K": -333, "model_keeps_the_order": true, "magnon_bandwidth_meV": 532, "fastest_magnon_speed_km_per_s": 150, "slowest_magnon_speed_km_per_s": 5.3, "mean_spins_with_what_they_induce_μB": {"Cu": 0.6}, "chief_couplings": [{"pair": "Cu–Cu", "distance_Å": 3.01, "neighbours": 1, "spins": "opposed", "J_meV": -1.5}, {"pair": "Cu–Cu", "distance_Å": 3.87, "neighbours": 4, "spins": "opposed", "J_meV": -20.5}, {"pair": "Cu–Cu", "distance_Å": 5.48, "neighbours": 4, "spins": "parallel", "J_meV": 8.0}, {"pair": "Cu–Cu", "distance_Å": 7.74, "neighbours": 4, "spins": "parallel", "J_meV": -7.4}, {"pair": "Cu–Cu", "distance_Å": 8.66, "neighbours": 8, "spins": "opposed", "J_meV": -1.6}, {"pair": "Cu–Cu", "distance_Å": 10.95, "neighbours": 4, "spins": "parallel", "J_meV": 3.4}]}, "ground_state": {"method": "r²SCAN+U", "program": "dft", "energy_above_hull_meV_per_atom": 59, "magnetic_order": "antiferromagnetic"}, "notes_on_the_results": {"notes": ["In this calculation it is an insulator, with a gap of 0.41 eV. That is judged on a k-mesh, between whose points so narrow a gap may close.", "All of one atom's couplings add up to: Cu +105 meV. In such a sum each counts as positive where it favours this order. The model fades them out between 7 and 14 Å, and each sum is of the faded ones, though the chief couplings are given whole. In the model, parallel spins lie 95 meV per spin above this order, with the structure held.", "In the model this order is stable against every small turn, so no spiral, canting or other order lies lower.", "In one direction its order has next to no stiffness, since its layers or chains are hardly coupled or since couplings cancel, and a lone layer or chain of such spins never quite orders. So the Monte Carlo's figure is only an estimate: the temperature at which the order spreads across the finite sample that was simulated, or across one of its layers. Whether and where the real crystal orders would depend on its anisotropy and on quantum fluctuations, which are left out.", "The magnons are from linear spin-wave theory without anisotropy. The highest magnons lie above this calculation's gap of about 0.41 eV, though the theory assumes that they lie far below the electrons' own excitations. So their bandwidth may be far too high.", "The response is on a k-mesh of 72 points, with a smearing of 0.05 eV.", "On Cu, r²SCAN's magnons are probably too high, as Sr₂CuO₂Cl₂'s are by nearly half."]}, "run_times": {"this_property": ["r²SCAN single point (24 atoms, 75 k-points, spin-polarised, light settings): 16 s on 16 vCPUs (AMD EPYC).", "r²SCAN single point with exchange couplings (24 atoms, 72 k-points, spin-polarised): 2.1 min on 16 vCPUs (Intel Xeon).", "UppASD, classical Heisenberg Monte Carlo temperature scan with the model's ground state and spin waves (4 spins and 240 couplings per cell, supercells of some thousands of spins): 4.0 min on 2 vCPUs (AMD EPYC).", "Together these used 46 vCPU-minutes."]}}